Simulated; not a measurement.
{"formula": "Mg2Ga", "space_group": "Cmcm", "property": "orbital make-up of the electronic states", "method": {"name": "r²SCAN, with Löwdin's projections of the states", "program": "our DFT code", "known_error": "In our tests on 61 crystals, our DFT code and VASP agreed within 0.05 eV on a centre and 1 point on a share nine times in ten, but another choice of orbitals often changes a share by 10 to 60% of itself, and typically moves a centre by 0.1 eV, or by 0.3 for an early metal's d and 0.7 for a metal's p."}, "notes": ["Our DFT code projects the states on free atoms' orbitals, made orthogonal by Löwdin's method, and our own script averages over energy, so counts and shares are approximate.", "A shell's centre is the mean energy of the middle 80% of its filled states, over all its element's atoms, and its marks are the means around their 10% and 90% points. Its count includes its share of the bonds, so a formally empty shell has one too.", "Energies are from the Fermi level, and states are counted down to −17 eV. A shell may have gaps between its marks, so its centre is a mean and needn't be a level. Weight in a distant band can pull a mark far out, and the centre too.", "Densities of states are of both spins, and are converged to about 5%, except beside narrow peaks and in dips. Those at the Fermi level are averaged over about 0.1 eV, so beside a steep edge they take in its tail."], "caution": "Some of these results are doubtful; see the notes after them.", "structure": {"cell": {"a": 3.338, "b": 14.755, "c": 4.796}, "sites": [["Mg", "4c", 0, 0.0614, 0.25], ["Mg", "4c", 0, 0.7341, 0.25], ["Ga", "4c", 0, 0.3921, 0.25]], "relaxed_in": "r²SCAN", "starting_structure": "a calculated one from the Alexandria database"}, "values": {"filled_shells": {"Ga 4s": {"electrons_per_atom": 1.7, "centre_eV": -6.14, "lower_mark_eV": -8.5, "upper_mark_eV": -1.9}, "Ga 4p": {"electrons_per_atom": 3.3, "centre_eV": -2.76, "lower_mark_eV": -5.9, "upper_mark_eV": -0.7}}, "states_at_the_fermi_level_per_eV_per_atom": 0.34, "mean_states_per_eV_per_atom_in_ranges_from_the_fermi_level": {"−1.5 to 0 eV": 0.33, "−0.3 to 0 eV": 0.32, "0 to 0.3 eV": 0.38, "0 to 1.5 eV": 0.38}, "shares_at_the_fermi_level_percent": {"Ga 4p": 45, "Ga 4s": 8, "the rest": 48}, "states_at_the_fermi_level_per_eV_per_atom_of_its_element": {"Ga 4s": 0.08, "Ga 4p": 0.46}}, "ground_state": {"method": "r²SCAN", "program": "our DFT code", "energy_above_hull_meV_per_atom": 74, "magnetic_order": "none"}, "notes_on_the_results": {"notes": ["Within 1.5 eV of the Fermi level the density of states, per eV and atom and averaged over about 0.1 eV, is highest (0.40) at +1.40 eV. Within 1.5 eV of the Fermi level it is lowest (0.27) at −0.50 eV.", "The rest of the states lies in shells that aren't named, such as most elements' outer s, or in no orbital, as between the atoms. At the Fermi level it is so large that the named shells are a poor description. Most metals' empty p shells aren't projected on, so their neighbours' counts and shares take in part of that weight.", "The remaining notes are on the crystal's structure and ground state.", "The crystal lies 74 meV per atom above another structure of this formula, a measured one (COD 1523635) in space group P-62c."]}, "run_times": {"this_property": ["Our DFT code, r²SCAN single point with density of states (6 atoms, 968 k-points, 5,600-point k-mesh for the density of states): 18 s on 16 vCPUs (Intel Xeon)."]}}